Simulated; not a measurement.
{"formula": "C12H6KN4O2S", "space_group": "P2_1/m", "property": "dielectric response", "method": {"name": "r²SCAN+rVV10 finite displacements for the vibrations and the Born charges, by forces and Berry phases, and HSE06 perturbation theory for the electronic permittivity, at 0 K, in its magnetic order", "program": "dft", "known_error": "In our tests of this method on magnetic insulators in which HSE06 gave a value, most of them with a U, the electronic permittivity was typically 5% from the measured one (12 crystals, whose mean errors reached 10%), and the static one typically 7% (15, many measured at room temperature, whose mean errors reached 21%), but no tested crystal was molecular or hydrogen-bonded or was made of layers or chains."}, "notes": ["Perturbation theory here doesn't take r²SCAN with spin, so the electronic permittivity is HSE06's, on the same structure.", "Harmonic stretches of bonds to H lie several per cent above the real ones.", "Any group that turns in the real crystal, and would add to the static permittivity, is held here in one orientation.", "The indices and the reflectance, at normal incidence, hold well below the gap and above the vibrations, and the polarisability is by Clausius and Mossotti's relation. A single permittivity is a mean over directions, and the single index and the reflectance follow from the mean electronic permittivity. The principal indices are listed lowest first, and the birefringence is their spread.", "Tensors have x along a and y in the plane of a and b, and a Born tensor is that of the atom at its site's listed position, with a row for each direction of the field. An element's sites are numbered in the structure's order.", "The listed frequencies are harmonic, at Γ and transverse, with each degenerate set given once, and a negative one is imaginary. Stability away from Γ wasn't calculated.", "The remaining notes are on the crystal's structure and ground state.", "r²SCAN+rVV10 can choose the wrong magnetic order, or give one to a crystal that really has none."], "caution": "Some of these results are doubtful; see the notes after them.", "structure": {"cell": {"a": 9.536, "b": 6.463, "c": 9.754, "beta": 108.87}, "sites": [["K", "2e", 0.1414, 0.25, 0.1311], ["C", "2e", 0.2419, 0.25, 0.53], ["C", "2e", 0.3177, 0.25, 0.6791], ["C", "2e", 0.458, 0.25, 0.4734], ["C", "2e", 0.4701, 0.25, 0.7252], ["C", "2e", 0.5114, 0.25, 0.1214], ["C", "2e", 0.5313, 0.25, 0.3625], ["C", "2e", 0.5439, 0.25, 0.6221], ["C", "2e", 0.6648, 0.25, 0.1506], ["C", "2e", 0.688, 0.25, 0.4029], ["C", "2e", 0.7018, 0.25, 0.6625], ["C", "2e", 0.7538, 0.25, 0.2936], ["C", "2e", 0.7738, 0.25, 0.5532], ["O", "4f", 0.0421, 0.0634, 0.8456], ["N", "2e", 0.309, 0.25, 0.4298], ["N", "2e", 0.4461, 0.25, 0.2229], ["N", "2e", 0.7954, 0.25, 0.7985], ["N", "2e", 0.9214, 0.25, 0.6052], ["H", "2e", 0.1217, 0.25, 0.492], ["H", "2e", 0.2558, 0.25, 0.7546], ["H", "2e", 0.4367, 0.25, 0.0101], ["H", "2e", 0.5358, 0.25, 0.8387], ["H", "2e", 0.7127, 0.25, 0.0638], ["H", "2e", 0.8734, 0.25, 0.3229], ["S", "2e", 0.9616, 0.25, 0.7813]], "relaxed_in": "r²SCAN+rVV10", "starting_structure": "a measured one from the Crystallography Open Database"}, "values": {"static_permittivity": 4.07, "electronic_permittivity": 3.11, "ionic_permittivity": 0.96, "refractive_index": 1.76, "principal_refractive_indices": [1.499, 1.867, 1.896], "birefringence": 0.397, "reflectance_below_the_gap": 0.076, "electronic_polarisability_Å3_per_formula_unit": 28.0, "static_permittivity_tensor": [[4.28, 0, 0.24], [0, 3.41, 0], [0.24, 0, 4.51]], "electronic_permittivity_tensor": [[3.57, 0, 0.04], [0, 2.25, 0], [0.04, 0, 3.51]], "born_charges_e": [{"site": "K", "mean": 1.28, "tensor": [[1.07, 0, 0.4], [0, 1.19, 0], [0.15, 0, 1.58]]}, {"site": "C1", "mean": 0.11, "tensor": [[0.23, 0, 0.2], [0, 0.01, 0], [0.11, 0, 0.09]]}, {"site": "C2", "mean": -0.09, "tensor": [[-0.11, 0, -0.32], [0, -0.03, 0], [-0.07, 0, -0.11]]}, {"site": "C3", "mean": 0.2, "tensor": [[0.22, 0, -0.56], [0, 0.13, 0], [0.21, 0, 0.24]]}, {"site": "C4", "mean": 0.02, "tensor": [[-0.12, 0, -0.02], [0, -0.09, 0], [0.11, 0, 0.27]]}, {"site": "C5", "mean": 0.24, "tensor": [[0.21, 0, -0.06], [0, -0.08, 0], [0.3, 0, 0.59]]}, {"site": "C6", "mean": 0.19, "tensor": [[0.25, 0, 0.25], [0, 0.22, 0], [-0.63, 0, 0.08]]}, {"site": "C7", "mean": -0.04, "tensor": [[0.33, 0, 0.34], [0, 0.03, 0], [-0.4, 0, -0.48]]}, {"site": "C8", "mean": -0.16, "tensor": [[-0.09, 0, -0.14], [0, -0.17, 0], [-0.36, 0, -0.22]]}, {"site": "C9", "mean": -0.07, "tensor": [[-0.49, 0, -0.38], [0, 0.08, 0], [0.41, 0, 0.2]]}, {"site": "C10", "mean": 0.48, "tensor": [[0.02, 0, 0.48], [0, 0.1, 0], [0.78, 0, 1.32]]}, {"site": "C11", "mean": 0.13, "tensor": [[0.41, 0, 0.05], [0, -0.1, 0], [0.04, 0, 0.09]]}, {"site": "C12", "mean": 0.54, "tensor": [[1.43, 0, 0.83], [0, 0.19, 0], [0.4, 0, 0]]}, {"site": "O", "mean": -1.44, "tensor": [[-1.45, 0.65, -0.9], [0.24, -1.46, 0.35], [-0.6, 0.58, -1.42]]}, {"site": "N1", "mean": -0.52, "tensor": [[-0.64, 0, 0.03], [0, -0.43, 0], [-0.21, 0, -0.49]]}, {"site": "N2", "mean": -0.55, "tensor": [[-0.62, 0, -0.09], [0, -0.48, 0], [-0.04, 0, -0.56]]}, {"site": "N3", "mean": -1.27, "tensor": [[-1.41, 0, -0.39], [0, -0.69, 0], [-0.87, 0, -1.72]]}, {"site": "N4", "mean": -1.23, "tensor": [[-1.9, 0, -1.07], [0, -0.61, 0], [-0.31, 0, -1.19]]}, {"site": "H1", "mean": 0.14, "tensor": [[0.25, 0, -0.16], [0, 0.14, 0], [-0.04, 0, 0.03]]}, {"site": "H2", "mean": 0.14, "tensor": [[0.18, 0, 0.08], [0, 0.15, 0], [0.08, 0, 0.08]]}, {"site": "H3", "mean": 0.01, "tensor": [[0.08, 0, -0.03], [0, 0.14, 0], [-0.18, 0, -0.18]]}, {"site": "H4", "mean": 0.11, "tensor": [[0.1, 0, -0.03], [0, 0.14, 0], [-0.09, 0, 0.1]]}, {"site": "H5", "mean": 0.15, "tensor": [[0.11, 0, 0.07], [0, 0.19, 0], [0.11, 0, 0.14]]}, {"site": "H6", "mean": 0.12, "tensor": [[0.07, 0, -0.07], [0, 0.19, 0], [-0.03, 0, 0.08]]}, {"site": "S", "mean": 2.98, "tensor": [[3.33, 0, 2.38], [0, 2.69, 0], [1.76, 0, 2.91]]}], "infrared_active_frequencies_cm-1": [37, 83, 88, 96, 113, 125, 134, 156, 165, 175, 195, 205, 230, 287, 339, 353, 360, 408, 415, 431, 464, 490, 517, 523, 559, 569, 620, 637, 667, 681, 724, 731, 746, 775, 786, 803, 819, 833, 847, 945, 960, 988, 992, 1000, 1053, 1061, 1102, 1107, 1124, 1144, 1148, 1208, 1223, 1243, 1304, 1328, 1344, 1355, 1362, 1409, 1423, 1478, 1492, 1508, 1511, 1569, 1585, 1604, 1608, 3118, 3160, 3167, 3190, 3201, 3204], "permittivity_that_each_adds": [0.06, 0.07, 0.09, 0.06, 0.0, 0.1, 0.05, 0.07, 0.15, 0.03, 0.0, 0.02, 0.01, 0.0, 0.01, 0.0, 0.0, 0.0, 0.01, 0.0, 0.0, 0.0, 0.02, 0.01, 0.0, 0.0, 0.01, 0.01, 0.02, 0.0, 0.0, 0.0, 0.01, 0.01, 0.0, 0.0, 0.01, 0.0, 0.0, 0.0, 0.0, 0.0, 0.0, 0.0, 0.0, 0.0, 0.0, 0.0, 0.06, 0.0, 0.0, 0.0, 0.02, 0.0, 0.0, 0.0, 0.0, 0.0, 0.01, 0.0, 0.0, 0.0, 0.01, 0.01, 0.0, 0.0, 0.0, 0.0, 0.0, 0.0, 0.0, 0.0, 0.0, 0.0, 0.0], "other_optical_frequencies_cm-1": [-14, 40, 41, 62, 72, 85, 104, 129, 132, 148, 156, 167, 175, 199, 205, 231, 294, 338, 357, 362, 409, 415, 433, 469, 492, 516, 525, 557, 565, 619, 636, 666, 681, 725, 732, 752, 776, 788, 802, 822, 834, 848, 944, 962, 987, 993, 998, 1050, 1062, 1102, 1106, 1129, 1147, 1150, 1206, 1233, 1243, 1307, 1328, 1342, 1357, 1364, 1409, 1423, 1479, 1493, 1509, 1510, 1567, 1586, 1604, 1608, 3119, 3160, 3167, 3190, 3201, 3204], "highest_polar_longitudinal_frequency_cm-1": 3204}, "ground_state": {"method": "r²SCAN+rVV10", "program": "dft", "energy_above_hull_meV_per_atom": 251, "magnetic_order": "ferromagnetic", "kind_of_order_is_decided_in_this_method": false}, "notes_on_the_results": {"notes": ["Light that passes straight through the layers has indices of 1.499 and 1.888, which differ by 0.389.", "For a field straight across the layers the static permittivity is 4.13. Of the 0.96 that the ions add to the mean permittivity, 0.15 comes from the vibration at 165 cm⁻¹ (kinetic energy 86% K), 0.10 from that at 125 cm⁻¹ (83% K and 13% C) and 0.09 from that at 88 cm⁻¹ (46% C, 19% O, 18% N and 12% S).", "The lowest optical vibration's kinetic energy is 75% C and 11% N, and the highest one's 91% H.", "The lowest frequency is too near zero to tell whether the crystal would distort, since for such a vibration a real one under 51 cm⁻¹ can't be told from an imaginary one.", "By site, the lowest vibration's kinetic energy is 17% C8, 13% C11 and 12% C5.", "Where the gap without exact exchange is narrow or closed, as it is here, HSE06's electronic permittivity can be far off.", "Whether it has a gap depends on its magnetic state, since it is a metal in at least one other that was tried.", "The structure's symmetry forbids piezoelectricity.", "For comparison, the crystal was relaxed again and calculated wholly in PBEsol, without dispersion forces. Its volume there is 11.0% larger. Its gap on the k-mesh is then 0.20 eV. That gives a mean electronic permittivity of 3.02 and a static one of 4.11, with the lowest vibration at 24i cm⁻¹. That relaxation, and any run in PBEsol with phonons or Berry phases, count in this record's times, but not in its values.", "The remaining notes are on the crystal's structure and ground state.", "The magnetic order is undecided, since a rougher run with opposed spins, which are slight within the atomic spheres, ended near or below parallel spins and wasn't followed up.", "In r²SCAN+rVV10, a gap as narrow as this crystal's is often half the real one, or less."]}, "run_times": {"this_property": ["r²SCAN+rVV10 finite-difference Γ-point phonons with their ground state (52 atoms, 32 k-points, spin-polarised): 45 min on 16 vCPUs (Intel Xeon).", "r²SCAN+rVV10 single point with Berry-phase polarisation, 103 runs (52 atoms, 45 k-points, spin-polarised): 20 s to 1.9 min each on 16 vCPUs, summing to 80 min.", "HSE06 single point (52 atoms, 12 k-points, spin-polarised): 2.8 min on 16 vCPUs (Intel Xeon).", "HSE06 DFPT permittivity and Born charges with their ground state (52 atoms, 12 k-points, further k-points of its own for the field's response, spin-polarised): 13 min on 32 vCPUs (Intel Xeon).", "PBEsol single point (52 atoms, 18 k-points, spin-polarised): 11 s on 16 vCPUs (Intel Xeon).", "PBEsol relaxation, 3 runs (52 atoms, spin-polarised): from 22 s (36 k-points, 2 steps) to 40 s (60 k-points, 2 steps) on 16 vCPUs (Intel Xeon), summing to 1.7 min.", "PBEsol single point with band energies, 2 runs (52 atoms, 60 k-points, spin-polarised): 43 s (bands at 29 k-points) and 57 s (bands at 99 k-points) on 16 vCPUs (Intel Xeon).", "PBEsol DFPT Γ-point phonons, permittivity and Born charges with their ground state (52 atoms, 48 k-points, further k-points of its own for the field's response, spin-polarised): 32 min on 16 vCPUs (Intel Xeon).", "Together these used 51 vCPU-hours."]}}